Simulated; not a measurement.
{"formula": "EuWO4", "space_group": "I4_1/a", "property": "the electronic and static permittivities, Born charges and optical vibrations at Γ", "method": {"name": "the dielectric response, starting from the crystal as relaxed in r²SCAN0", "program": "our DFT code", "run_in": "PBEsol+U", "as_run": ["A magnet's response isn't set up here in r²SCAN0, and r²SCAN gave no gap of 0.3 eV or more, so the crystal was relaxed again in PBEsol+U, with a U of 8.8 eV on Eu and 6.2 eV on W. Its cell is then 0.3% smaller, and its gap on the k-mesh is 3.40 eV."], "in_general": "Perturbation theory gives the electronic permittivity and, except in most magnets, the Born charges. Where it can't take the ground state's functional, another stands in. Harmonic vibrations give the ions' part. Against measurements, r²SCAN's electronic permittivity was typically 5% off (HSE06's 2%), at worst 31% high or 66% low, and the top frequency 3%. Across 120 crystals, r²SCAN's static permittivity was typically 4% off below 20, and 21% above. Our DFT code gives the electrons' response and force constants. A repeat uses VASP. Our own scripts take slopes where runs give only forces or Berry phases, impose symmetry and sum rules, find the modes, and apply Gonze and Lee's formulas.", "caveats": ["In our tests on other crystals, without a U, PBEsol's electronic permittivity was typically 10% above measurement, and more at narrow gaps."]}, "notes": ["Our DFT code calculated the response to a field and the vibrations at Γ by perturbation theory in PBEsol+U, for the relaxed crystal, in its magnetic order."], "structure": {"origin_choice": 2, "cell": {"a": 5.41, "c": 11.862}, "sites": [["Eu", "4a", 0, 0.25, 0.125], ["W", "4b", 0, 0.25, 0.625], ["O", "16f", 0.1413, 0.0162, 0.7075]], "relaxed_in": "r²SCAN0", "starting_structure": "a calculated one from the Open Quantum Materials Database"}, "values": {"electronic_permittivity": 3.97, "static_permittivity": 10.2, "refractive_index": 1.992, "birefringence": 0.002, "lowest_optical_vibration_at_Γ_in_cm⁻¹": 66, "highest_vibration_at_Γ_without_the_longitudinal_shift_in_cm⁻¹": 908, "highest_vibration_at_Γ_with_the_longitudinal_shift_in_cm⁻¹": 908}, "notes_on_the_results": {"notes": ["A magnet's response isn't set up here in r²SCAN0, and r²SCAN gave no gap of 0.3 eV or more, so the crystal was relaxed again in PBEsol+U, with a U of 8.8 eV on Eu and 6.2 eV on W. Its cell is then 0.3% smaller, and its gap on the k-mesh is 3.40 eV. In our tests on other crystals, without a U, PBEsol's electronic permittivity was typically 10% above measurement, and more at narrow gaps.", "Electronic permittivity ε∞, with the ions held: 3.97 in the plane of a and b and 3.96 along c, with a mean of 3.97. Well below the gap and above the vibrations, the mean gives a refractive index of 1.992, and the birefringence is 0.002, with the lower index for a field along c.", "Born charges in e, as means over directions: Eu +2.94, W +4.58, O −1.88 (principal values −3.32, −1.25 and −1.07).", "Static permittivity, with the ions free and the cell held: 10.8 in the plane of a and b and 9.02 along c, with a mean of 10.2. Of the 6.24 that the ions add to the mean, 3.22 comes from the vibration at 119 cm⁻¹ (kinetic energy 49% Eu, 34% O and 16% W), 0.76 from that at 230 cm⁻¹ (91% O) and 0.65 from that at 785 cm⁻¹ (88% O and 12% W). The lowest vibration that adds 0.1 or more is at 117 cm⁻¹ (60% Eu and 35% W), and adds 0.54. The polar vibrations' mean frequency, weighted by what each adds and taken over inverse squares, is 145 cm⁻¹.", "Optical vibrations at Γ, without the longitudinal shift, run from 66 to 908 cm⁻¹, and number 33. The lowest one's kinetic energy is 74% W, 13% Eu and 13% O, and the highest one's 100% O. With the field that a long polar wave brings, the polar vibrations reach 881 cm⁻¹ at most, so the highest frequency is still the 908 of one that isn't polar."]}, "run_times": {"this_calculation": ["Our DFT code, r²SCAN single point, 2 runs (12 atoms, spin-polarised): 22 s (75 k-points) and 53 s (245 k-points) on 4 vCPUs (AMD EPYC).", "Our DFT code, r²SCAN single point (12 atoms, 256 k-points, spin-polarised): 10 s on 16 vCPUs (AMD EPYC).", "Our DFT code, r²SCAN relaxation (12 atoms, 128 k-points, spin-polarised, 6 steps): 37 s on 16 vCPUs (Intel Xeon).", "Our DFT code, r²SCAN+U single point, 2 runs (12 atoms, spin-polarised): 35 s (75 k-points) and 62 s (245 k-points) on 4 vCPUs (AMD EPYC).", "Our DFT code, r²SCAN+U single point (12 atoms, 256 k-points, spin-polarised): 52 s on 16 vCPUs (Intel Xeon).", "Our DFT code, r²SCAN+U relaxation (12 atoms, 128 k-points, spin-polarised, 6 steps): 30 s on 16 vCPUs (AMD EPYC).", "Our DFT code, PBEsol+U single point, 2 runs (12 atoms, spin-polarised): 17 s (75 k-points) and 36 s (245 k-points) on 4 vCPUs (Intel Xeon).", "Our DFT code, PBEsol+U relaxation (12 atoms, 75 k-points, spin-polarised, 5 steps): 53 s on 4 vCPUs (Intel Xeon).", "Our DFT code, PBEsol+U single point with band energies (12 atoms, 245 k-points, bands at 50 k-points, spin-polarised): 6 s on 16 vCPUs (AMD EPYC).", "Our DFT code, PBEsol+U single point with band energies (12 atoms, 245 k-points, bands at 8 k-points, spin-polarised): 32 s on 4 vCPUs (Intel Xeon).", "Our DFT code, PBEsol+U DFPT Γ-point phonons, permittivity and Born charges with their ground state (12 atoms, 75 k-points, spin-polarised): 87 s on 16 vCPUs (AMD EPYC).", "Together these used 80 vCPU-minutes."]}}